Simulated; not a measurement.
{"formula": "CaMn2O2(PO4)2", "space_group": "Fddd", "property": "orbital make-up of the electronic states", "method": {"name": "r²SCAN+U (U = 1.7 eV on Mn), with Löwdin's projections of the states", "program": "our DFT code", "known_error": "In our tests on eleven compounds of Cr to Ni, VASP's U, which acts on other orbitals than our DFT code's, gave the d states 1 to 9 points more of the valence edge, in one made the lowest empty state another band's, and moved the d states' centre up by up to 0.4 eV and the anion's p down by up to 0.6 in the five where those were compared, while another choice of orbitals often changes a share by 10 to 60% of itself."}, "notes": ["Our DFT code projects the states on free atoms' orbitals, made orthogonal by Löwdin's method, and our own script averages over energy, so counts and shares are approximate.", "A shell's centre is the mean energy of the middle 80% of its filled states, over all its element's atoms, and its marks are the means around their 10% and 90% points. Its count includes its share of the bonds, so a formally empty shell has one too.", "What a shell has below the lowest energy that is counted, as in the 2s bands of N, O and F, is left out, so its count can be short.", "Energies are from the valence-band top, and states are counted down to −12 eV. A shell may have gaps between its marks, so its centre is a mean and needn't be a level. Weight in a distant band can pull a mark far out, and the centre too.", "The U lowers the filled states of the shell that it acts on and raises the empty ones, so these figures depend on its size.", "The shares of the highest filled and the lowest empty state are means over any states that are degenerate with them. Those within 0.3 eV can differ, since a flatter band nearby can outweigh that state.", "The rest of the states lies in shells that aren't named, such as most elements' outer s, or in no orbital, as between the atoms. Most metals' empty p shells aren't projected on, so their neighbours' counts and shares take in part of that weight.", "The empty d shell of Ca is projected on for the shares, and not for the counts.", "The d shell of Ca is wide enough to take in part of the neighbours' states, so its weight in the filled states can be too high.", "The remaining notes are on the crystal's structure and ground state.", "In our tests on oxides, the gap in r²SCAN with a U missed measured ones by 0.5 eV on average, and was about as often too wide as too narrow.", "r²SCAN+U can choose the wrong magnetic order, or give one to a crystal that really has none."], "caution": "The crystal's structure or ground state is in some doubt; see the notes after the results.", "structure": {"origin_choice": 2, "cell": {"a": 7.072, "b": 11.303, "c": 15.801}, "sites": [["Ca", "8a", 0.125, 0.125, 0.125], ["Mn", "16d", 0.5, 0.5, 0.5], ["P", "16g", 0.125, 0.125, 0.3351], ["O", "16g", 0.125, 0.125, 0.5401], ["O", "32h", 0.0481, 0.3667, 0.5265], ["O", "32h", 0.1133, 0.015, 0.8576]], "relaxed_in": "r²SCAN+U (U = 1.7 eV on Mn)", "starting_structure": "a calculated one from the Materials Project"}, "values": {"filled_shells": {"Mn 3d": {"electrons_per_atom": 4.8, "centre_eV": -4.61, "lower_mark_eV": -6.9, "upper_mark_eV": -1.6}, "P 3p": {"electrons_per_atom": 1.0, "centre_eV": -6.88, "lower_mark_eV": -7.9, "upper_mark_eV": -4.1}, "O 2p": {"electrons_per_atom": 5.0, "centre_eV": -4.25, "lower_mark_eV": -7.8, "upper_mark_eV": -1.5}}, "shares_within_0.3_eV_of_the_valence_band_top_percent": {"O 2p": 84, "Mn 3d": 13, "the rest": 3}, "shares_within_0.3_eV_of_the_conduction_band_bottom_percent": {"Mn 3d": 65, "O 2p": 24, "P 3p": 2, "the rest": 9}, "shares_of_the_highest_filled_state_percent": {"O 2p": 84, "Mn 3d": 14, "the rest": 3}, "shares_of_the_lowest_empty_state_percent": {"Mn 3d": 68, "O 2p": 20, "P 3p": 2, "the rest": 10}}, "ground_state": {"method": "r²SCAN+U", "program": "our DFT code", "energy_above_hull_meV_per_atom": 90, "magnetic_order": "antiferromagnetic"}, "notes_on_the_results": {"notes": ["The remaining notes are on the crystal's structure and ground state.", "The electrons with a U may settle in several states, and this is the lowest that a search found in this cell."]}, "run_times": {"this_property": ["Our DFT code, r²SCAN+U single point with density of states, 2 runs (30 atoms, 5×5×5 k-mesh, 10×10×10 k-mesh for the density of states, spin-polarised): 6.4 to 12 min each on 16 vCPUs (AMD EPYC).", "Of these, the runs added for the analysis of the shells (methods run: r²SCAN+U) used 3.1 vCPU-hours.", "Of these, the runs added for the analysis of the band edges (methods run: r²SCAN+U) used 1.7 vCPU-hours.", "A calculation may also rest on runs that weren't added for it."]}}